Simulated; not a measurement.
{"formula": "ScNi3", "space_group": "P6_3/mmc", "property": "relaxed structure and formation energy", "method": {"name": "r²SCAN", "program": "dft", "known_error": "On magnetic metals in our tests, it missed measured formation enthalpies by 0.08 eV per atom and volumes by 2% on average. Its competing phases and elements may have used any of our builds. Put on one zero, their energies agreed within 0.13 meV per atom in nine of ten, but about one magnetic run in fifty ended in another state."}, "notes": ["A learned potential took the relaxation's first steps, and DFT finished it. No distortion of lower symmetry was looked for, except any that an order of spins or orbitals brings, so the crystal may be unstable against one.", "The hull is built from a list of measured and predicted phases of these elements, in the same method. Most of those were relaxed by a learned potential and then loosely by DFT, which in a few left the potential's cell as it was.", "In our tests the cohesive energies of 22 transition metals missed by 0.4 eV per atom on average, and a compound carries its elements' errors in proportion.", "The states at the Fermi level are averaged over about 0.1 eV.", "The formation energy is relative to hcp Sc (ferromagnetic in r²SCAN, unlike the real metal; the moments lower that metal by about 40 meV per Sc atom) and ferromagnetic fcc Ni.", "The relaxed crystal is itself among the listed phases, one from the Materials Project."], "caution": "Some of these results are doubtful; see the notes after them.", "values": {"formation_energy_eV_per_atom": -0.35, "energy_above_hull_meV_per_atom": 51, "cohesive_energy_eV_per_atom": 4.85, "band_gap_eV": 0.0, "states_at_fermi_level_per_eV_per_atom": 0.8, "unenhanced_sommerfeld_coefficient_mJ_per_K2_per_mol_of_atoms": 1.88, "density_g_per_cm3": 7.31, "volume_Å3_per_atom": 12.56, "magnetic_order": "ferromagnetic", "kind_of_order_is_decided_in_this_method": false, "net_moment_μB_per_formula_unit": 0.57, "dimensions_of_bonding": 3, "is_polar": false, "nearest_neighbours_Å": {"Ni–Ni": 2.45, "Sc–Ni": 2.64}, "neighbours": {"Sc": "12 Ni (6 at 2.64 and 6 at 2.65 Å) [anticuboctahedron]", "Ni": "8 Ni (2 at 2.45, 4 at 2.52 and 2 at 2.82 Å) and 4 Sc (2 at 2.64 and 2 at 2.65 Å) [anticuboctahedron]"}, "shortest_distances_of_other_pairs_Å": {"Sc–Sc": 3.69}, "lowest_mixture_of_other_formulas": [{"formula": "Sc2Ni7", "space_group": "C2/c", "share_of_atoms": 0.75, "formation_energy_eV_per_atom": -0.361, "structure_is_from": "our own calculations"}, {"formula": "ScNi2", "space_group": "Fd-3m", "share_of_atoms": 0.25, "formation_energy_eV_per_atom": -0.488, "structure_is_from": "the Materials Project"}], "energy_above_that_mixture_meV_per_atom": 42}, "structure": {"cell": {"a": 5.272, "c": 4.173}, "sites": [["Sc", "2c", "1/3", "2/3", 0.25], ["Ni", "6h", 0.8449, 0.6898, 0.25]], "relaxed_in": "r²SCAN", "before_relaxation": {"source": "a calculated one from the Materials Project", "space_group": "P6_3/mmc", "cell": {"a": 5.272, "c": 4.176}, "sites": [["Sc", "2c", "1/3", "2/3", 0.25], ["Ni", "6h", 0.8451, 0.6902, 0.25]]}}, "notes_on_the_results": {"notes": ["The crystal lies 51 meV per atom above another structure of this formula, one built by analogy with a form of YNi₃, in space group R-3m. That structure has a formation energy of −0.401 eV per atom and 12.9 Å³ per atom, and is listed with 12 atoms in its primitive cell. On its own mesh of k-points, that structure's gap is zero in r²SCAN.", "The magnetic order is undecided, since the lowest states are too close to rank with confidence. DFT often gives a metal weak moments that the real one lacks, so this one's may not be real."]}, "run_times": {"relaxation_and_ground_state": ["The learned potential PET-OMat, first guess at the structure, which DFT may not use (8 atoms): 8 s on 4 vCPUs (AMD EPYC).", "r²SCAN single point, 10 runs (8 atoms): from 10 s (150 k-points, spin-polarised) to 72 s (640 k-points, spin-polarised, light settings) on 4 vCPUs (Intel Xeon), summing to 6.5 min.", "r²SCAN single point, 5 runs (spin-polarised): from 23 s (16 atoms, 320 k-points, light settings) to 43 s (16 atoms, 600 k-points) on 16 vCPUs (Intel Xeon), summing to 2.6 min.", "r²SCAN relaxation, 3 runs (spin-polarised): from 15 s (8 atoms, 441 k-points, 5 steps) to 85 s (16 atoms, 600 k-points, 4 steps) on 16 vCPUs (Intel Xeon), summing to 2.0 min.", "r²SCAN single point with band energies (8 atoms, 1,200 k-points, bands at 209 k-points, spin-polarised): 19 s on 16 vCPUs (Intel Xeon).", "Together these used 1.7 vCPU-hours."]}}